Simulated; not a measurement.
{"formula": "Be2GeSiN4", "space_group": "I-4", "property": "refractive index and optical absorption", "method": {"name": "r²SCAN by independent particles, moved to HSE06's gap, without excitons, local fields, phonons or spin–orbit coupling", "program": "dft", "known_error": "In our tests on 54 crystals with direct gaps over 1.2 eV, it missed the refractive index measured below the gap by 3% on average, while Abbe numbers were about a quarter too high, and absorption near the edge was often only half the measured."}, "notes": ["The remaining notes are on the crystal's structure and ground state.", "The gap in r²SCAN is typically 20 to 30% too narrow, by our tests."], "structure": {"cell": {"a": 4.115, "c": 8.267}, "sites": [["Be", "2a", 0, 0, 0], ["Be", "2c", 0, 0.5, 0.25], ["Ge", "2b", 0, 0, 0.5], ["Si", "2d", 0, 0.5, 0.75], ["N", "8g", 0.2377, 0.2441, 0.8704]], "relaxed_in": "r²SCAN", "starting_structure": "a calculated one from the Open Quantum Materials Database"}, "values": {"refractive_index_at_long_wavelengths": 2.1, "electronic_permittivity": 4.41, "refractive_index_at_589_nm": 2.13, "birefringence_at_long_wavelengths": 0.0, "birefringence_at_589_nm": 0.0, "abbe_number": 48, "onset_of_direct_absorption_at_1_per_μm_eV": 5.89, "onset_above_band_gap_eV": 1.17, "onset_of_direct_absorption_at_10_per_μm_eV": 6.37, "direct_absorption_at_589_nm_per_μm": 0, "efficiency_of_an_ideal_solar_cell_0.5_μm_thick_by_direct_absorption_percent": 0.0}, "ground_state": {"method": "r²SCAN", "program": "dft", "energy_above_hull_meV_per_atom": 7, "magnetic_order": "none"}, "notes_on_the_results": {"notes": ["Every transition is moved up by 0.67 eV, which makes the least direct gap 4.83 eV, as in HSE06. The band gap in HSE06 is 4.72 eV, and without phonons nothing is absorbed between the two.", "The transition across r²SCAN's least direct gap, at Γ, is weak: its Kane energy 2|p|²/m is 0.12 eV, as a mean over polarisations (0.18 across c and 0.00 along c). That is summed over the 2 transitions within about 0.03 eV of the lowest. The first transition at that point whose mean Kane energy is 1 eV or more lies 1.06 eV higher.", "Direct absorption that is under 1 per μm, but can still matter in a thick piece, begins at the least direct gap of 4.83 eV.", "Some polarisation reaches 1 per μm at 5.87 eV, and at 6.01 eV all of them do, a spread of 0.13 eV. By axis, it is first reached at 5.87 eV across c and 6.01 eV along c.", "Up to 12 eV, the mean ε₂, smoothed, has peaks of 7.6 at 9.1 eV and 7.9 at 10.4 eV.", "The onsets share the error of HSE06's gap. In our tests on crystals other than halides to which it gave 4 to 6 eV, HSE06 missed 14 measured band gaps by 0.4 eV on average, nearly always too narrow, and 28 edges of absorption by as much, either way."]}, "run_times": {"this_property": ["HSE06 single point with band energies (8 atoms, 75 k-points, bands at 1 k-point): 8 s on 16 vCPUs (AMD EPYC).", "r²SCAN single point with independent-particle optics, 2 runs (8 atoms, 245 k-points): 15 s (1 k-point for the optics, 13 empty bands) and 19 s (19 empty bands) on 4 vCPUs.", "Together these used 4.4 vCPU-minutes."]}}